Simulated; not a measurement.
{"title": "PH₃(g) + H* → PH₂* + H₂(g), at a surface Si atom on H-covered Si(001)-2×1, with one Ge atom just under the site", "sort": "exchange with a surface group", "process": "epitaxy on Si from the vapour, or its doping, pretreatment or contamination", "equation": "PH₃(g) + H* → PH₂* + H₂(g)", "surface": "H-covered Si(001)-2×1, with one Ge atom just under the site: rows of dimers, eight to a cell. Each dangling bond bears H. The site is a surface Si atom. In the equation, * marks a group on the surface.", "molecules": ["phosphine"], "series": [{"series": "exchange with a surface group, as a guest atom changes (reaction: PH₃(g) + H* → PH₂* + H₂(g); crystal: Si; face: (001)-2×1; cover of the other sites: H; at a surface Si atom)", "what_changes": "a guest atom", "here": "with one Ge atom just under the site"}, {"series": "exchange with a surface group, as the reaction changes (crystal: Si; face: (001)-2×1; cover of the other sites: H; a guest atom: with one Ge atom just under the site; at a surface Si atom)", "what_changes": "the reaction", "here": "PH₃(g) + H* → PH₂* + H₂(g)"}], "method": {"slab": "The slab has 7 atomic layers, and was built at the bulk's r²SCAN+rVV10 lattice constants. Its lowest two layers are held, as is the underside's ending of H. The top's reconstruction and cover were chosen, and weren't tested against others. For this record DFT relaxed all but the 64 held atoms of the slab's 160 (GeSi₁₁₁H₄₈), in a periodic cell of 15.37 by 15.37 Å at 90° (2.36 nm²) that is 27.5 Å high.", "dft": "Plane-wave PAW DFT in our DFT code, with a cutoff of 510 eV (around which the plane waves fade out), the single k-point (0.25, 0.25), Gaussian smearing of 0.02 eV and a dipole correction. Each gas is one molecule in a box, at the same cutoff. Structures were converged on r²SCAN+rVV10's own forces, to 0.03 eV/Å unless a doubt says otherwise, by our optimiser, in which a learned potential only chooses the next point. Each energy is then a single point with a search for lower electronic states, magnetic ones included. The values in HSE06-D3(BJ), rev-vdW-DF2, RPBE and ωB97M-V are such single points on r²SCAN+rVV10's structures, and not those methods' own minima or saddles. RPBE has no dispersion term, so can put a state that dispersion binds, as it does a large adsorbed molecule, far too high.", "search": "Paths were searched with the potential PET-MAD (PET-MAD-S 1.6, learned from r²SCAN without spin), with D3(BJ) added. From 1 choice of reacting atoms it relaxed 112 poses with the bonds half made, tried to climb from 19 of them to saddles, and drove the bonds from 10 other starts, and found 26 paths, repeats included. 6 of the lowest paths were then tried in DFT. The record gives one that runs downhill from the gas if there is one, and otherwise the lowest, preferring those without side reactions. Each saddle has a negative curvature in DFT, and was followed down on both sides. A lower path, or another reaction altogether, may exist. Any barrier between the gas and the path's start wasn't searched for in DFT.", "clusters": "A value “on a cluster” is the slab's in ωB97M-V, plus the named method's less ωB97M-V's on H13GePSi3, which is cut from each structure around the reacting atoms, with H on its 8 cut bonds. A gas is its own cluster. Those runs are our DFT code's, all-electron and scalar-relativistic, with the functionals in x2c-TZVPPall with added diffuse functions, and with no counterpoise correction. CCSD(T) is on restricted Hartree–Fock orbitals, with a frozen core and frozen natural orbitals, in x2c-TZVPPall, and MP2 adds the step to x2c-QZVPPall with diffuse functions, without extrapolating. Whatever the cluster leaves out, such as most of a molecule's binding by dispersion, stays the hybrid's. As a test of the cut, the change from r²SCAN+rVV10 to ωB97M-V in the barrier differs by 0.05 eV between cluster and slab, or 2% of that value.", "zero_point_terms": "They are harmonic, from the vibrations of 10 atoms at and around the reacting bonds, with all the others held. Each is for r²SCAN+rVV10's own states, and needn't suit a method whose value is between others.", "warnings": "The optimiser's points go through the program's interface for dynamics, which can warn of a trajectory's energy whenever the search jumps to an unrelated structure. A real change of electronic state at a given structure shows against its single point, and is then listed as a doubt."}, "known_errors": ["This sort of step hasn't been checked against measurements. Where 17 of our saddles' energies from the gas were set against experiments, mostly for small molecules on silicon and metals, r²SCAN+rVV10 was off by 0.38 eV on average (70% of their mean size), and too low in 16. On the same structures the error was 0.30 eV (55%) in rev-vdW-DF2, 0.28 eV (51%) in RPBE.", "In 94 random steps of this kind, a second search with two to four times the tries found a path more than 0.1 eV lower, or one with no barrier, in 6, where barriers averaged 1.0 eV. Six slower ones hadn't ended, and neither search can find a mechanism that wasn't among its routes.", "On our structures, mostly of non-metals, VASP's single points repeated 133 of r²SCAN+rVV10's barriers to 0.008 eV on average (1% of their mean size), and 159 reaction energies to 0.012 eV (1%). A finer k-mesh moved such values by under 0.01 eV on average (under 1%), and by 0.17 eV at most.", "Energies are electronic ones, extrapolated to no smearing, with no zero-point, thermal or entropy terms and no spin–orbit coupling. They hold for this slab and coverage, and the slab's size wasn't varied for this case."], "reacting_bonds": {"site_and_mechanism": "the two bonds swap partners", "bonds_to_form": ["P161–Si11", "H162–H159"], "bonds_to_break": ["P161–H162", "Si11–H159"]}, "outcome": "One saddle was found on the path.", "values": [{"quantity": "barrier", "definition": "The energy of the saddle less that of the path's start.", "eV": {"r²SCAN+rVV10": 2.09, "CCSD(T) on a cluster": 2.54, "HSE06-D3(BJ)": 2.14, "rev-vdW-DF2": 2.02, "RPBE": 2.07, "ωB97M-V": 2.57}, "agreement": "The slab's 4 methods with dispersion span 0.55 eV, or 26% of r²SCAN+rVV10's value.", "zero_point_term_to_add_eV": {"r²SCAN+rVV10": -0.09}}, {"quantity": "saddle's energy from the gas", "definition": "The energy of the saddle less that of the reactants apart. It's negative where the saddle lies below the gas's level.", "eV": {"r²SCAN+rVV10": 1.89, "CCSD(T) on a cluster": 2.26, "HSE06-D3(BJ)": 1.82, "rev-vdW-DF2": 1.81, "RPBE": 2.27, "ωB97M-V": 2.29}, "agreement": "The slab's 4 methods with dispersion agree on the sign, and span 0.48 eV, or 25% of r²SCAN+rVV10's value. RPBE, without dispersion, has the same sign as r²SCAN+rVV10.", "zero_point_term_to_add_eV": {"r²SCAN+rVV10": -0.05}}, {"quantity": "reverse barrier", "definition": "The energy of the saddle less that of the path's end.", "eV": {"r²SCAN+rVV10": 2.19, "CCSD(T) on a cluster": 2.55, "HSE06-D3(BJ)": 2.24, "rev-vdW-DF2": 2.16, "RPBE": 2.32, "ωB97M-V": 2.54}, "agreement": "The slab's 4 methods with dispersion span 0.38 eV, or 17% of r²SCAN+rVV10's value.", "zero_point_term_to_add_eV": {"r²SCAN+rVV10": 0.0}}, {"quantity": "largest rise", "definition": "Each method's own largest rise from one state to a later one, between the reactants and the products, among the states that it calculated. In r²SCAN+rVV10 it's from the path's start to the saddle.", "eV": {"r²SCAN+rVV10": 2.09, "CCSD(T) on a cluster": 2.54, "HSE06-D3(BJ)": 2.14, "rev-vdW-DF2": 2.02, "RPBE": 2.27, "ωB97M-V": 2.57}, "agreement": "The slab's 4 methods with dispersion span 0.55 eV, or 26% of r²SCAN+rVV10's value.", "zero_point_term_to_add_eV": {"r²SCAN+rVV10": -0.09}}, {"quantity": "adsorption energy", "definition": "The energy of the path's start less that of the reactants apart. It's negative where the gas binds, before it reacts. Only places near the reacting sites were searched.", "eV": {"r²SCAN+rVV10": -0.2, "CCSD(T) on a cluster": -0.28, "HSE06-D3(BJ)": -0.31, "rev-vdW-DF2": -0.21, "RPBE": 0.2, "ωB97M-V": -0.28}, "agreement": "The slab's 4 methods with dispersion agree on the sign, and span 0.11 eV, or 55% of r²SCAN+rVV10's value. RPBE, without dispersion, has the opposite sign to r²SCAN+rVV10.", "zero_point_term_to_add_eV": {"r²SCAN+rVV10": 0.05}}, {"quantity": "reaction energy", "definition": "The energy of the products apart less that of the reactants apart. It's negative where the step releases energy. The surface after was relaxed from this path's end, and may not be in its lowest form.", "eV": {"r²SCAN+rVV10": -0.28, "CCSD(T) on a cluster": -0.24, "HSE06-D3(BJ)": -0.35, "rev-vdW-DF2": -0.31, "RPBE": -0.06, "ωB97M-V": -0.21}, "agreement": "The slab's 4 methods with dispersion agree on the sign, and span 0.14 eV, or 50% of r²SCAN+rVV10's value. RPBE, without dispersion, has the same sign as r²SCAN+rVV10.", "zero_point_term_to_add_eV": {"r²SCAN+rVV10": -0.1}}, {"quantity": "reaction energy before anything leaves", "definition": "The energy of the path's end less that of the reactants apart.", "eV": {"r²SCAN+rVV10": -0.3, "CCSD(T) on a cluster": -0.28, "HSE06-D3(BJ)": -0.41, "rev-vdW-DF2": -0.35, "RPBE": -0.05, "ωB97M-V": -0.25}, "agreement": "The slab's 4 methods with dispersion agree on the sign, and span 0.16 eV, or 53% of r²SCAN+rVV10's value. RPBE, without dispersion, has the same sign as r²SCAN+rVV10.", "zero_point_term_to_add_eV": {"r²SCAN+rVV10": -0.05}}, {"quantity": "desorption energy of what leaves", "definition": "The energy of the products apart less that of the path's end. It includes the surface's relaxation afterwards, and no barrier to it was searched for.", "eV": {"r²SCAN+rVV10": 0.03, "CCSD(T) on a cluster": 0.04, "HSE06-D3(BJ)": 0.06, "rev-vdW-DF2": 0.04, "RPBE": -0.02, "ωB97M-V": 0.05}, "agreement": "The slab's 4 methods with dispersion agree on the sign, and span 0.03 eV.", "zero_point_term_to_add_eV": {"r²SCAN+rVV10": -0.05}}], "rate_constants": {"about": "log₁₀ of rates in s⁻¹ over one saddle at one site, by harmonic transition-state theory. Each takes its method's energies, and r²SCAN+rVV10's quantum vibrations of the atoms that the zero-point terms cover, with those under 50 cm⁻¹ raised to that. The spread is that of the methods with dispersion. It isn't the whole error, since tunnelling, other paths, anharmonic motion and the other atoms' entropy are left out. None is given where a barrier is too low for the theory, or from a molecule that the method binds by under 3kT. They haven't been checked against measurements, and aren't rates of growth or etching.", "tables": [{"of": "From the gas over the saddle. It's for a free site and an ideal gas at 1 Torr, and holds while adsorbed molecules mostly desorb again. None is given where they would mostly fill the site.", "rates": [{"celsius": 400, "log10_per_second": {"r²SCAN+rVV10": -11.3, "CCSD(T) on a cluster": -14.1, "HSE06-D3(BJ)": -10.8, "rev-vdW-DF2": -10.7, "RPBE": -14.2, "ωB97M-V": -14.3}, "spread_in_decades": 3.6}, {"celsius": 600, "log10_per_second": {"r²SCAN+rVV10": -8.0, "CCSD(T) on a cluster": -10.1, "HSE06-D3(BJ)": -7.6, "rev-vdW-DF2": -7.5, "RPBE": -10.2, "ωB97M-V": -10.3}, "spread_in_decades": 2.8}, {"celsius": 800, "log10_per_second": {"r²SCAN+rVV10": -5.8, "CCSD(T) on a cluster": -7.6, "HSE06-D3(BJ)": -5.5, "rev-vdW-DF2": -5.5, "RPBE": -7.6, "ωB97M-V": -7.7}, "spread_in_decades": 2.2}, {"celsius": 1000, "log10_per_second": {"r²SCAN+rVV10": -4.3, "CCSD(T) on a cluster": -5.8, "HSE06-D3(BJ)": -4.1, "rev-vdW-DF2": -4.0, "RPBE": -5.9, "ωB97M-V": -5.9}, "spread_in_decades": 1.9}]}, {"of": "From the path's start over the saddle. The molecule can desorb instead, so this doesn't rank gases by how readily they react.", "rates": [{"celsius": 400, "log10_per_second": {"r²SCAN+rVV10": null, "CCSD(T) on a cluster": -6.4, "HSE06-D3(BJ)": -3.4, "rev-vdW-DF2": null, "RPBE": null, "ωB97M-V": -6.7}}, {"celsius": 600, "log10_per_second": {"r²SCAN+rVV10": null, "CCSD(T) on a cluster": -2.2, "HSE06-D3(BJ)": 0.1, "rev-vdW-DF2": null, "RPBE": null, "ωB97M-V": -2.4}}]}]}, "states": {"about": "All of these are r²SCAN+rVV10's, unless a key names another method. An atom's number is its place in the cell, and a bonded neighbour is any atom within about 1.3 times the sum of the covalent radii, which at a saddle can be a mere contact. Energies count from the surface before the step, with any arriving gas far away. An imaginary wavenumber is from DFT's curvature along a direction that the optimiser's model gave, so its size is a lower limit. Stiff vibrations are the harmonic ones above 1300 cm⁻¹, of the atoms around the reacting bonds alone. Bader's charges are left out where their basins were doubtful, and on a slab with covalent bonds between like atoms, where their signs can mislead. Löwdin's are on another scale, and are too positive by the electrons that their orbitals miss, as their mean shows. A slab's gap and edges are those of the whole thin slab at its k-points, surface states and underside included, so they aren't the material's own. Those points omit Γ, so they can overstate even the slab's gap, and serve only to compare states. Where a molecule has no bound empty level, its LUMO is a state of its box. The dipole is the whole cell's, and is positive where its positive end is on top.", "in_order": [{"state": "the surface before the step", "is": "a minimum", "lengths_Å": {"Si11–H159": 1.49}, "stiff_vibrations_per_cm": [2155, 2162], "bonded_neighbours_Å": {"Si11": "H159 1.49, Si27 2.35, Si12 2.41, Ge23 2.39", "H159": "Si11 1.49"}, "loewdin_charges_e": {"Si11": 0.18, "H159": -0.04, "mean of all atoms": 0.04}, "gap_eV": {"r²SCAN+rVV10": 1.98, "HSE06-D3(BJ)": 2.44}, "band_edges_from_the_vacuum_eV": {"r²SCAN+rVV10": {"highest_filled": -5.37, "lowest_empty": -3.39}, "HSE06-D3(BJ)": {"highest_filled": -5.62, "lowest_empty": -3.18}}, "dipole_e_Å": 0.21}, {"state": "the arriving gas", "is": "a molecule of PH₃", "lengths_Å": {"P161–H162": 1.42}, "stiff_vibrations_per_cm": [2395, 2403, 2405], "bonded_neighbours_Å": {"P161": "H162 1.42, H163 1.42, H164 1.42", "H162": "P161 1.42"}, "loewdin_charges_e": {"P161": 0.06, "H162": 0.04, "mean of all atoms": 0.05}, "homo_lumo_gap_eV": {"r²SCAN+rVV10": 6.77, "HSE06-D3(BJ)": 6.92}}, {"state": "the path's start", "is": "a minimum", "energy_eV": -0.2, "lengths_Å": {"P161–Si11": 3.86, "H162–H159": 2.66, "P161–H162": 1.42, "Si11–H159": 1.49}, "stiff_vibrations_per_cm": [2154, 2163, 2387, 2396, 2406], "bonded_neighbours_Å": {"Si11": "H159 1.49, Si27 2.35, Si12 2.40, Ge23 2.39", "H159": "Si11 1.49", "P161": "H162 1.42, H163 1.42, H164 1.42", "H162": "P161 1.42"}, "loewdin_charges_e": {"Si11": 0.18, "H159": -0.06, "P161": 0.06, "H162": 0.04, "mean of all atoms": 0.04}, "gap_eV": {"r²SCAN+rVV10": 1.98, "HSE06-D3(BJ)": 2.43}, "dipole_e_Å": 0.3}, {"state": "the saddle", "is": "a saddle", "energy_eV": 1.89, "lengths_Å": {"P161–Si11": 2.32, "H162–H159": 1.28, "P161–H162": 1.53, "Si11–H159": 1.8}, "angles_deg": {"H162–P161–Si11": 80, "H159–Si11–P161": 62, "P161–H162–H159": 101, "Si11–H159–H162": 111}, "imaginary_wavenumber_per_cm": 1367, "stiff_vibrations_per_cm": [1842, 2151, 2152, 2440], "bonded_neighbours_Å": {"Si11": "H159 1.80, P161 2.32, Si27 2.35, Si12 2.42, Ge23 2.45", "H159": "Si11 1.80", "P161": "H163 1.41, H164 1.45, H162 1.53, Si11 2.32", "H162": "P161 1.53"}, "loewdin_charges_e": {"Si11": 0.2, "H159": -0.14, "P161": 0.23, "H162": 0.1, "mean of all atoms": 0.04}, "gap_eV": {"r²SCAN+rVV10": 1.9, "HSE06-D3(BJ)": 2.33}, "dipole_e_Å": 0.44}, {"state": "the path's end", "is": "a minimum", "energy_eV": -0.3, "lengths_Å": {"P161–Si11": 2.27, "H162–H159": 0.74, "P161–H162": 3.22, "Si11–H159": 4.78}, "stiff_vibrations_per_cm": [2154, 2363, 2374, 4398], "bonded_neighbours_Å": {"Si11": "P161 2.27, Si27 2.35, Si12 2.41, Ge23 2.39", "H159": "H162 0.74", "P161": "H163 1.42, H164 1.42, Si11 2.27", "H162": "H159 0.74"}, "loewdin_charges_e": {"Si11": 0.17, "H159": 0.03, "P161": -0.01, "H162": 0.03, "mean of all atoms": 0.04}, "gap_eV": {"r²SCAN+rVV10": 1.98, "HSE06-D3(BJ)": 2.43}, "dipole_e_Å": 0.17}, {"state": "the surface after the step", "is": "a minimum", "lengths_Å": {"P161–Si11": 2.27}, "stiff_vibrations_per_cm": [2152, 2360, 2373], "bonded_neighbours_Å": {"Si11": "P161 2.27, Si27 2.35, Si12 2.41, Ge23 2.40", "P161": "H163 1.42, H164 1.42, Si11 2.27"}, "loewdin_charges_e": {"Si11": 0.17, "P161": -0.01, "mean of all atoms": 0.04}, "gap_eV": {"r²SCAN+rVV10": 1.98, "HSE06-D3(BJ)": 2.43}, "band_edges_from_the_vacuum_eV": {"r²SCAN+rVV10": {"highest_filled": -5.4, "lowest_empty": -3.42}, "HSE06-D3(BJ)": {"highest_filled": -5.65, "lowest_empty": -3.22}}, "dipole_e_Å": 0.17}, {"state": "the leaving gas", "is": "a molecule of H₂", "lengths_Å": {"H162–H159": 0.74}, "stiff_vibrations_per_cm": [4432], "bonded_neighbours_Å": {"H159": "H162 0.74", "H162": "H159 0.74"}, "loewdin_charges_e": {"H159": 0.04, "H162": 0.04, "mean of all atoms": 0.04}, "homo_lumo_gap_eV": {"r²SCAN+rVV10": 10.91, "HSE06-D3(BJ)": 11.49}}]}, "structures": {"about": "Positions in Å of the reacting groups and the atoms that hold them, with the vacuum along +z. The slab is periodic in its plane, so two bonded atoms may be printed a cell apart. The minima and saddles are r²SCAN+rVV10's.", "the path's start": "Si11 8.45 7.73 15.02; Si12 10.85 7.70 14.98; Ge23 7.78 5.77 13.82; Si27 7.80 9.62 13.77; H159 7.97 7.77 16.43; P161 5.78 6.08 17.25; H162 5.74 7.38 17.82; H163 6.85 5.65 18.07; H164 4.78 5.58 18.12", "the saddle": "Si11 8.44 7.81 15.08; Si12 10.85 7.65 14.99; Ge23 7.80 5.82 13.81; Si27 7.78 9.64 13.76; H159 8.71 8.94 16.46; P161 7.01 7.65 16.91; H162 7.66 9.01 17.20; H163 7.91 7.01 17.79; H164 5.88 6.80 17.20", "the path's end": "Si11 8.41 7.72 15.02; Si12 10.82 7.69 14.99; Ge23 7.78 5.76 13.78; Si27 7.80 9.62 13.77; H159 10.41 10.23 18.56; P161 7.65 7.86 17.15; H162 9.74 9.92 18.45; H163 7.95 6.50 17.47; H164 6.30 7.56 16.80"}, "run_times": ["relaxations with the learned potential PET-MAD and D3(BJ) (160 atoms): 23 s on 8 vCPUs (AMD EPYC).", "search for the step's paths with the learned potential PET-MAD and D3(BJ) (164 atoms): 2,636 s on 16 vCPUs (AMD EPYC).", "r²SCAN+rVV10 relaxation in our DFT code, with the learned potential PET-MAD choosing the steps, 5 runs (160 to 164 atoms): 62 to 185 s each on 16 vCPUs (AMD EPYC).", "r²SCAN+rVV10 single point in our DFT code, with a search for lower electronic states, 8 runs (160 to 164 atoms): 102 to 225 s each on 16 vCPUs (AMD EPYC, Intel Xeon).", "r²SCAN+rVV10 relaxation of a molecule in our DFT code, with the learned potential PET-MAD choosing the steps, 3 runs (2 to 4 atoms): 12 to 22 s each on 8 vCPUs (AMD EPYC).", "r²SCAN+rVV10 single point of a molecule in our DFT code, with a search for lower electronic states, 2 runs (2 to 4 atoms): 16 to 22 s each on 8 vCPUs (AMD EPYC).", "r²SCAN+rVV10 search for saddles and their ends in our DFT code, with the learned potential PET-MAD choosing the steps (164 atoms): 2,135 s on 16 vCPUs (AMD EPYC).", "rev-vdW-DF2 single point of a molecule in our DFT code, with a search for lower electronic states, 2 runs (2 to 4 atoms): 9 to 12 s each on 8 vCPUs (AMD EPYC).", "RPBE single point of a molecule in our DFT code, with a search for lower electronic states, 2 runs (2 to 4 atoms): 6 to 10 s each on 8 vCPUs (AMD EPYC).", "HSE06-D3(BJ) single point of a molecule in our DFT code, with a search for lower electronic states, 2 runs (2 to 4 atoms): 10 to 17 s each on 8 vCPUs (AMD EPYC).", "ωB97M-V single point of a molecule in our DFT code, with a search for lower electronic states, 2 runs (2 to 4 atoms): 29 to 37 s each on 8 vCPUs (AMD EPYC).", "rev-vdW-DF2 single point in our DFT code, with a search for lower electronic states (160 atoms): 84 s on 16 vCPUs (AMD EPYC).", "RPBE single point in our DFT code, with a search for lower electronic states (160 atoms): 55 s on 16 vCPUs (AMD EPYC).", "HSE06-D3(BJ) single point in our DFT code, with a search for lower electronic states (160 atoms): 19 s on one H200.", "ωB97M-V single point in our DFT code, with a search for lower electronic states (160 atoms): 69 s on one H200.", "rev-vdW-DF2 single points on 4 structures in our DFT code, with a search for lower electronic states (164 atoms): 405 s on 16 vCPUs (AMD EPYC).", "RPBE single points on 4 structures in our DFT code, with a search for lower electronic states (164 atoms): 249 s on 16 vCPUs (AMD EPYC).", "HSE06-D3(BJ) single points on 4 structures in our DFT code, with a search for lower electronic states (164 atoms): 81 s on one H200.", "ωB97M-V single points on 4 structures in our DFT code, with a search for lower electronic states (164 atoms): 278 s on one H200.", "r²SCAN+rVV10 force constants by finite differences in our DFT code, 5 runs (160 to 164 atoms): 489 to 1,168 s each on 16 vCPUs (AMD EPYC).", "r²SCAN+rVV10 force constants by finite differences in our DFT code, 2 runs (2 to 4 atoms): 33 to 36 s each on 8 vCPUs (AMD EPYC).", "single points of a molecule or a capped cluster in HSE06-D3(BJ), ωB97M-V, r²SCAN+rVV10, in a triple-zeta basis, in our DFT code, 7 runs (2 to 18 atoms): 3 to 18 s each on 8 vCPUs (AMD EPYC, Intel Xeon).", "CCSD(T) of a molecule or a capped cluster in a triple-zeta basis, with MP2 in a quadruple-zeta one, in our DFT code, 3 runs (2 to 14 atoms): 3 to 48 s each on 8 vCPUs (AMD EPYC, Intel Xeon).", "CCSD(T) of a molecule or a capped cluster in a triple-zeta basis, with MP2 in a quadruple-zeta one, in our DFT code, 4 runs (16 to 18 atoms): 44 to 62 s each on 16 vCPUs (AMD EPYC)."]}